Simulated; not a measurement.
{"formula": "Hf4BiAsP2", "space_group": "P-6m2", "property": "relaxed structure and formation energy", "method": {"name": "r²SCAN", "program": "dft", "known_error": "On compounds other than oxides and halides in our tests, it missed measured formation enthalpies by 0.06 eV per atom and volumes by 1.6% on average. Its competing phases and elements may have used any of our builds. Put on one zero, their energies agreed within 0.13 meV per atom in nine of ten, but about one magnetic run in fifty ended in another state."}, "notes": ["A learned potential took the relaxation's first steps, and DFT finished it. No distortion of lower symmetry was looked for, except any that an order of spins or orbitals brings, so the crystal may be unstable against one.", "The values with spin–orbit coupling rest on a further run, with no atom moved. All the others leave it out.", "The hull is built from a list of measured and predicted phases of these elements, in the same method. Most of those were relaxed by a learned potential and then loosely by DFT, which in a few left the potential's cell as it was.", "In our tests the cohesive energies of 22 transition metals missed by 0.4 eV per atom on average, and a compound carries its elements' errors in proportion.", "Without spin–orbit coupling, which lowers free atoms of Tl, Pb, Bi and Po, the cohesive energy is too high.", "The states at the Fermi level are averaged over about 0.1 eV.", "A label such as Hf1 counts that element's sites, in the structure's order.", "Our list of phases has no other structure of this formula, so none was compared."], "structure": {"cell": {"a": 3.767, "c": 12.985}, "sites": [["Hf", "2g", 0, 0, 0.3678], ["Hf", "2h", "1/3", "2/3", 0.1584], ["Bi", "1a", 0, 0, 0], ["As", "1d", "1/3", "2/3", 0.5], ["P", "2i", "2/3", "1/3", 0.2612]], "relaxed_in": "r²SCAN", "before_relaxation": {"source": "a calculated one from the Open Quantum Materials Database", "space_group": "P-6m2", "cell": {"a": 3.768, "c": 13.075}, "sites": [["Hf", "2g", 0, 0, 0.3678], ["Hf", "2h", "1/3", "2/3", 0.1595], ["Bi", "1a", 0, 0, 0], ["As", "1d", "1/3", "2/3", 0.5], ["P", "2i", "2/3", "1/3", 0.2618]]}}, "values": {"formation_energy_eV_per_atom": -1.127, "energy_above_hull_meV_per_atom": 6, "cohesive_energy_eV_per_atom": 5.8, "band_gap_eV": 0.0, "states_at_fermi_level_per_eV_per_atom": 0.21, "unenhanced_sommerfeld_coefficient_mJ_per_K2_per_mol_of_atoms": 0.49, "density_g_per_cm3": 11.03, "volume_Å3_per_atom": 19.95, "magnetic_order": "none", "formation_energy_with_spin_orbit_eV_per_atom": -1.123, "band_gap_with_spin_orbit_eV": 0.0, "states_at_fermi_level_with_spin_orbit_per_eV_per_atom": 0.19, "dimensions_of_bonding": 3, "is_polar": false, "nearest_neighbours_Å": {"Hf–P": 2.55, "Hf–As": 2.77, "Hf–Bi": 2.99}, "neighbours": {"Hf1": "3 P at 2.58 Å, 3 As at 2.77 Å and 10 Hf (1 at 3.43, 3 at 3.48 and 6 at 3.77 Å) [HfP₃As₃ octahedron, angles 86 to 94°]", "Hf2": "3 P at 2.55 Å, 3 Bi at 2.99 Å and 9 Hf (3 at 3.48 and 6 at 3.77 Å)", "Bi": "6 Hf at 2.99 Å [trigonal prism]", "As": "6 Hf at 2.77 Å", "P": "6 Hf (3 at 2.55 and 3 at 2.58 Å)"}, "shortest_distances_of_other_pairs_Å": {"Bi–Bi": 3.77}, "lowest_mixture_of_other_formulas": [{"formula": "Hf2AsP", "space_group": "P6_3/mmc", "share_of_atoms": 0.5, "formation_energy_eV_per_atom": -1.352, "structure_is_by_analogy": true}, {"formula": "Hf2BiP", "space_group": "P6_3/mmc", "share_of_atoms": 0.5, "formation_energy_eV_per_atom": -0.914, "structure_is_by_analogy": true}], "energy_above_that_mixture_meV_per_atom": 6}, "notes_on_the_results": {"notes": ["Through its 3 As and 3 P, Hf1 shares a face with 1 Hf, edges with 9 Hf, and corners with 9 Hf (Hf–As/P–Hf 134 to 179°). Through its 3 P, Hf2 shares edges with 3 Hf, and corners with 9 Hf (Hf–P–Hf 95 to 179°). That count leaves out Bi.", "The formation energy is relative to hcp Hf, rhombohedral Bi, black As (not its usual form) and black P (measured enthalpies usually start from red P or else from white P, which lies higher).", "No lower state came from starting with parallel spins.", "Its electrons could fill whole bands, but these overlap the next by at least 0.81 eV."]}, "run_times": {"relaxation_and_ground_state": ["The learned potential PET-MAD, first guess at the structure, which DFT may not use (8 atoms): 12 s on 4 vCPUs (AMD EPYC).", "r²SCAN single point, 5 runs (8 atoms): from 13 s (300 k-points, light settings) to 24 s (676 k-points) on 4 vCPUs (AMD EPYC), summing to 92 s.", "r²SCAN relaxation (8 atoms, 300 k-points, 4 steps): 18 s on 4 vCPUs (AMD EPYC).", "r²SCAN single point with band energies (8 atoms, 363 k-points, bands at 123 k-points): 34 s on 4 vCPUs (AMD EPYC).", "r²SCAN single point with density of states (8 atoms, 192 k-points, 1,536-point k-mesh for the density of states): 24 s on 4 vCPUs (AMD EPYC).", "r²SCAN+SOC single point with density of states (8 atoms, 192 k-points, 1,536-point k-mesh for the density of states): 27 s on 16 vCPUs (AMD EPYC).", "Together these used 19 vCPU-minutes."]}}